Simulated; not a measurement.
{"formula": "Ca2Ir2Zn3Sn", "space_group": "Cm", "property": "Mössbauer parameters", "of": {"nucleus": "193Ir"}, "method": {"name": "r²SCAN", "program": "dft", "known_error": "These runs use's own PAW data, which differ from the ground state's."}, "notes": ["Spin–orbit coupling is left out, which can move the gradients at and beside Ir and Sn. In our tests it moved some heavy elements' by next to nothing, and Bi's in Bi₂Se₃ by over half."], "values": {"sites": {"Ir1": {"isomer_shift_mm_per_s": 0.75, "quadrupole_splitting_mm_per_s": -1.12, "Vzz_1e21_V_per_m2": -7.24, "asymmetry": 0.07, "Vzz_axis": "at 34° to its shortest bond (to Zn)"}, "Ir2": {"isomer_shift_mm_per_s": 0.65, "quadrupole_splitting_mm_per_s": 1.19, "Vzz_1e21_V_per_m2": 7.62, "asymmetry": 0.31, "Vzz_axis": "at 69° to its shortest bond (to Zn)"}}, "mean_isomer_shift_mm_per_s": 0.7}, "structure": {"cell": {"a": 10.443, "b": 4.149, "c": 7.394, "beta": 89.4}, "sites": [["Ca", "2a", 0, 0, 0], ["Ca", "2a", 0.1257, 0, 0.5175], ["Ir", "2a", 0.2787, 0, 0.0182], ["Ir", "2a", 0.8421, 0, 0.5163], ["Zn", "2a", 0.3877, 0, 0.713], ["Zn", "2a", 0.7106, 0, 0.206], ["Zn", "2a", 0.7279, 0, 0.8274], ["Sn", "2a", 0.4184, 0, 0.3173]], "relaxed_in": "r²SCAN", "starting_structure": "a calculated one from the Open Quantum Materials Database"}, "ground_state": {"method": "r²SCAN", "program": "dft", "energy_above_hull_meV_per_atom": 66, "magnetic_order": "none"}, "notes_on_the_results": {"notes": ["The parameters are for atoms at rest. Velocities are for the γ ray of 73 keV. The splitting has the sign of eQVzz, for the ground level's tabulated quadrupole moment Q of +751 mb (Stone, IAEA, INDC(NDS)-0833, 2021). A site's number counts its element's sites in the structure's order.", "By Löwdin's projections in the DFT code, Ir1's d orbitals hold 8.54 electrons, and dxy + dx²−y² − (dxz + dyz)/2 − dz² is +0.09, with z along the axis of Vzz; Ir2's d orbitals hold 8.48 electrons, and dxy + dx²−y² − (dxz + dyz)/2 − dz² is −0.13, with z along the axis of Vzz. These counts move charge from anions to cations, so they compare only between sites with like neighbours, and to about 0.03 electron. A positive imbalance makes Vzz more positive, but uneven p orbitals, which aren't counted, often outweigh it.", "The isomer shift is against Ir metal, from the density at the nucleus by a straight line that is fitted to the measured shifts of 7 sites. So few sites make the known error itself unsure, and five of them are complex ions, which we calculated in salts of our own choice."]}, "run_times": {"this_property": ["r²SCAN single point with electric field gradients (8 atoms, 2,520 k-points): 87 s on 16 vCPUs (Intel Xeon).", "r²SCAN single point with electric field gradients on a coarser k-mesh as a check (8 atoms, 1,296 k-points): 1.7 min on 4 vCPUs (Intel Xeon).", "r²SCAN single point (8 atoms, 540 k-points): 23 s on 16 vCPUs (AMD EPYC).", "Together these used 36 vCPU-minutes."]}}